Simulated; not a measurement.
{"property": "migration barrier of a dopant or an impurity", "host": "Cu", "host_structure": "fcc", "guest": "Mg", "defect": "Mg on a site of Cu, paired with a vacancy of Cu", "definition": "The highest point of the lowest path that was found on which the guest can travel without end in at least one direction, counted from the defect's lowest form (a form is a relaxed local minimum). As for diffusion in equilibrium, the path needn't pass through that form, though a guest that starts there has to get out of it first. Only paths on which the vacancy stays within 3.6 Å of the guest's site count, so the path has any way that the vacancy needs round the guest as well as their exchange. It leaves out the energy to form the vacancy.", "method": "Plane-wave PAW DFT in our DFT code, on the host's r²SCAN lattice, with the supercell fixed and all atoms free. Forms were relaxed from many starts and joined by climbing-image elastic bands, in r²SCAN at 420 eV, in 108 sites with 2×2×2 k-points. In all it took 7 relaxations and 8 bands in r²SCAN. r²SCAN's barrier is from single points on the deciding structures, at 520 eV with 4×4×4 k-points. It has no spin polarisation. There is no zero-point, thermal, spin–orbit or added dispersion term.", "known_errors": "r²SCAN missed 10 measured activation energies of solutes in Cu and Al by 0.23 eV on average (at worst 0.56 too low). No other host was checked. The search can miss a lower form or path. A second one, with other random starts and twice the effort, moved 3 of 97 barriers by over 0.1 eV. VASP, on the same structures, came within 0.02 eV of 18 r²SCAN barriers of closed-shell defects in hosts with a gap, on average, and 0.11 at worst.", "migration_barrier_eV": {"r2SCAN": 0.81}, "r2SCAN_barrier_is_for_travel": "in all three dimensions", "highest_hop_in_which_the_guest_moves": {"top_over_the_lowest_form_eV": {"r2SCAN": 0.34}, "top_over_its_own_lower_end_in_r2SCAN_as_relaxed_eV": 0.37}, "diffusion_by_thermal_vacancies": {"about": "The activation energy is the formation energy, less the binding (positive if they attract), plus the migration barrier, all in r²SCAN.", "r2SCAN_vacancy_formation_eV": 1.18, "r2SCAN_binding_of_the_lowest_pair_eV": 0.17, "r2SCAN_activation_energy_eV": 1.82}, "directions": {"about": "These are r²SCAN's as relaxed, and those by extent count from form A. Directions and planes are in the conventional cell, and stand for their equivalents, which together may span more dimensions than one path does. All but the lowest had a lighter search, and so are upper bounds.", "r2SCAN_barriers_by_extent_of_travel_eV": {"in all three dimensions": 0.83}}, "path": {"about": "Structures and energies here are r²SCAN's as relaxed, before the final single points, and energies count from form A. A letter stands for all of a form's copies by symmetry, and a hop may be taken either way. Up to five of the lowest forms are listed, with those on the path. Other atoms than those named may lie well off their sites.", "forms": {"A": {"r2SCAN_energy_eV": 0.0, "is": "Mg on a site of Cu, with a site of Cu empty 2.5 Å from its own. Nearest to the guest are 11 Cu at 2.54 to 2.73 Å."}, "B": {"r2SCAN_energy_eV": 0.19, "is": "Mg on a site of Cu, with a site of Cu empty 3.6 Å from its own. Nearest to the guest are 12 Cu at 2.57 to 2.58 Å."}}, "hops": [{"hop": 1, "between": ["A", "B"], "largest_moves": "Cu by 2.4 Å", "r2SCAN_energies_along_it_eV": [0.0, 0.18, 0.63, 0.83, 0.69, 0.36, 0.19], "is_the_highest": true}, {"hop": 2, "between": ["A", "A"], "largest_moves": "Mg by 2.1 Å", "r2SCAN_energies_along_it_eV": [0.0, 0.19, 0.37, 0.33, 0.12, 0.0]}], "a_sequence_of_hops_that_repeats": [1, 1, 2], "at_the_highest_saddle": "Nearest to the guest are 12 Cu at 2.54 to 2.70 Å."}, "r2SCAN_as_relaxed_by_sites_in_the_supercell_eV": {"108": 0.83}, "structures": {"about": "The cells are the host's r²SCAN ones. The atoms are those within 4.5 Å of the guest, in Å from it, as r²SCAN relaxed them. The saddle needn't lie beside the lowest form.", "space_group": "Fm-3m (225)", "conventional_cell_ang": [[3.577, 0.0, 0.0], [0.0, 3.577, 0.0], [0.0, 0.0, 3.577]], "supercell_ang": [[0.0, 0.0, 10.73], [10.73, 0.0, 0.0], [0.0, 10.73, 0.0]], "lowest_form": ["Mg 0.00 0.00 0.00", "Cu -0.16 1.69 -1.88", "Cu -0.16 1.69 1.88", "Cu 1.69 -0.16 1.88", "Cu 1.70 -0.16 -1.88", "Cu -1.96 1.68 0.00", "Cu 1.68 -1.96 0.00", "Cu -1.94 -0.13 1.81", "Cu -0.13 -1.94 -1.81", "Cu -0.13 -1.94 1.81", "Cu -1.94 -0.13 -1.81", "Cu -1.93 -1.93 0.00", "Cu -0.12 3.37 0.00", "Cu 3.37 -0.12 0.00", "Cu -0.15 -0.15 -3.58", "Cu -0.15 -0.15 3.58", "Cu -3.71 -0.14 0.00", "Cu -0.14 -3.71 0.00", "Cu 1.64 3.41 -1.78", "Cu 3.41 1.64 -1.78", "Cu 1.64 3.41 1.78", "Cu 3.41 1.64 1.78", "Cu 1.65 1.65 3.60", "Cu 1.65 1.65 -3.60", "Cu -1.94 3.43 -1.79", "Cu -1.94 3.43 1.79", "Cu 3.44 -1.94 -1.79", "Cu 3.44 -1.94 1.79", "Cu -1.96 1.65 -3.60", "Cu -1.96 1.65 3.60", "Cu 1.65 -1.96 3.60", "Cu 1.65 -1.96 -3.60", "Cu -3.73 1.65 -1.79", "Cu -3.73 1.65 1.79", "Cu 1.65 -3.73 1.79", "Cu 1.65 -3.73 -1.79"], "highest_saddle": ["Mg 0.00 0.00 0.00", "Cu -0.10 1.72 1.87", "Cu -0.10 1.72 -1.87", "Cu 1.78 -1.82 0.00", "Cu -1.92 1.71 0.00", "Cu 1.71 -0.13 -1.96", "Cu 1.71 -0.13 1.96", "Cu -1.91 -0.09 -1.81", "Cu -1.91 -0.09 1.81", "Cu -0.09 -1.91 -1.81", "Cu -0.09 -1.91 1.81", "Cu -1.90 -1.89 0.00", "Cu 2.55 0.88 0.00", "Cu -0.07 3.40 0.00", "Cu -0.13 -0.11 3.61", "Cu -0.13 -0.11 -3.61", "Cu -0.08 -3.65 0.00", "Cu -3.69 -0.09 0.00", "Cu 1.70 3.43 1.78", "Cu 1.70 3.43 -1.78", "Cu -1.89 3.47 1.78", "Cu -1.89 3.47 -1.78", "Cu 3.48 -1.87 1.79", "Cu 3.48 -1.87 -1.79", "Cu 1.68 1.70 3.63", "Cu 1.68 1.70 -3.63", "Cu 3.52 1.71 -1.95", "Cu 3.52 1.71 1.95", "Cu -1.91 1.69 3.58", "Cu -1.91 1.69 -3.58", "Cu 1.70 -3.67 1.77", "Cu 1.70 -3.67 -1.77", "Cu 1.69 -1.93 3.62", "Cu 1.69 -1.93 -3.62", "Cu -3.70 1.68 1.78", "Cu -3.70 1.68 -1.78", "Cu -1.90 -1.90 3.57", "Cu -1.90 -1.90 -3.57"]}, "warnings_in_any_run_including_those_set_aside": {"cutoff_below_recommended": "The cutoff of 420 eV is below the recommended 500 eV."}, "run_times": ["a stretch of the search, which is many r²SCAN relaxations and elastic bands, in our DFT code, 2 runs (107 atoms): 619 to 6,378 s each on 16 vCPUs (AMD EPYC, Intel Xeon).", "r²SCAN single point, at the higher cutoff and on the finer mesh, in our DFT code, 4 runs (107 atoms): 329 to 436 s each on 16 vCPUs (AMD EPYC).", "r²SCAN relaxation and single point of a cell without the pair, in our DFT code, 3 runs (107 to 108 atoms): 389 to 539 s each on 16 vCPUs (AMD EPYC)."]}